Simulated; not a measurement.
{"formula": "KCaHF2", "space_group": "P4/mmm", "property": "orbital make-up of the electronic states", "method": {"name": "r²SCAN, with Löwdin's projections of the states", "program": "our DFT code", "known_error": "In our tests on 61 crystals, our DFT code and VASP agreed within 0.05 eV on a centre and 1 point on a share nine times in ten, but another choice of orbitals often changes a share by 10 to 60% of itself, and typically moves a centre by 0.1 eV, or by 0.3 for an early metal's d and 0.7 for a metal's p."}, "notes": ["Our DFT code projects the states on free atoms' orbitals, made orthogonal by Löwdin's method, and our own script averages over energy, so counts and shares are approximate.", "A shell's centre is the mean energy of the middle 80% of its filled states, over all its element's atoms, and its marks are the means around their 10% and 90% points. Its count includes its share of the bonds, so a formally empty shell has one too.", "What a shell has below the lowest energy that is counted, as in the 2s bands of N, O and F, is left out, so its count can be short.", "Energies are from the valence-band top, and states are counted down to −12 eV, or −17 for K 3p. A shell may have gaps between its marks, so its centre is a mean and needn't be a level. Weight in a distant band can pull a mark far out, and the centre too.", "The shares of the highest filled and the lowest empty state are means over any states that are degenerate with them. Those within 0.3 eV can differ, since a flatter band nearby can outweigh that state.", "The empty d shell of Ca is projected on for the shares, and not for the counts.", "The d shell of Ca is wide enough to take in part of the neighbours' states, so its weight in the filled states can be too high.", "The remaining notes are on the crystal's structure and ground state.", "The gap in r²SCAN is typically 20 to 30% too narrow, by our tests."], "caution": "Some of these results are doubtful; see the notes after them.", "values": {"filled_shells": {"K 3p": {"electrons_per_atom": 6.0, "centre_eV": -13.02, "lower_mark_eV": -13.1, "upper_mark_eV": -13.0}, "H 1s": {"electrons_per_atom": 1.6, "centre_eV": -0.69, "lower_mark_eV": -1.3, "upper_mark_eV": -0.2}, "F 2p": {"electrons_per_atom": 5.8, "centre_eV": -3.7, "lower_mark_eV": -4.3, "upper_mark_eV": -3.3}}, "shares_within_0.3_eV_of_the_valence_band_top_percent": {"H 1s": 84, "F 2p": 5, "Ca 3d": 2, "the rest": 9}, "shares_within_0.3_eV_of_the_conduction_band_bottom_percent": {"Ca 3d": 12, "F 2p": 4, "H 1s": 1, "the rest": 83}, "shares_of_the_highest_filled_state_percent": {"H 1s": 93, "F 2p": 4, "the rest": 3}, "shares_of_the_lowest_empty_state_percent": {"F 2p": 3, "the rest": 97}}, "structure": {"cell": {"a": 4.423, "c": 4.41}, "sites": [["K", "1a", 0, 0, 0], ["Ca", "1d", 0.5, 0.5, 0.5], ["H", "1c", 0.5, 0.5, 0], ["F", "2e", 0, 0.5, 0.5]], "relaxed_in": "r²SCAN", "starting_structure": "a calculated one from the Alexandria database"}, "ground_state": {"method": "r²SCAN", "program": "our DFT code", "energy_above_hull_meV_per_atom": 40, "magnetic_order": "none"}, "notes_on_the_results": {"notes": ["The highest energy at which K 3p holds most of the states is −12.93 eV, and the next band begins 8.30 eV above that.", "The rest of the states lies in shells that aren't named, such as most elements' outer s, or in no orbital, as between the atoms. At the conduction-band bottom it is so large that the named shells are a poor description. Most metals' empty p shells aren't projected on, so their neighbours' counts and shares take in part of that weight."]}, "run_times": {"this_property": ["Our DFT code, r²SCAN single point with density of states, 2 runs (5 atoms, 6×6×6 k-mesh, 13×13×13 k-mesh for the density of states): 17 to 19 s each on 4 vCPUs (Intel Xeon).", "Of these, the runs added for the analysis of the shells (methods run: r²SCAN) used 76 vCPU-seconds.", "Of these, the runs added for the analysis of the band edges (methods run: r²SCAN) used 68 vCPU-seconds.", "A calculation may also rest on runs that weren't added for it."]}}